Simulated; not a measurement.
{"formula": "Bi2Te3", "space_group": "R3m", "property": "band gap", "method": {"name": "HSE06, without phonons or spin–orbit coupling", "program": "dft", "known_error": "In our tests on 56 compounds of Tl, Pb or Bi, HSE06 without spin–orbit coupling missed the measured gap by 0.5 eV on average, and was usually too wide."}, "notes": ["Spin–orbit coupling, which is left out, may narrow or close this gap.", "In our tests on 266 insulators with bismuth, it took 0.45 eV off the gap in the median, and up to 1.7.", "The remaining notes are on the crystal's structure and ground state.", "The ground state's two gaps alone don't show whether spin–orbit coupling has inverted the bands."], "values": {"band_gap_eV": 0.72, "gap_type": "direct", "valence_top_at": "Γ", "conduction_bottom_at": "Γ", "least_direct_gap_eV": 0.72, "band_gap_with_spin_orbit_eV": null}, "measured": ["Measured on Bi2Te3 (phase not stated): band gap 0.15 eV (approximate value).", "Measured on Bi2Te3 (R-3m): band gap 0.15 eV (0 K).", "Measured on Bi2Te3 (phase not stated): band gap 0.13 eV (single crystal, 298 K, indirect, from absorption edge shape, optical transmission).", "Measured on Bi2Te3 (R-3m): smallest direct gap 0.18 eV."], "structure": {"cell": {"a": 4.371, "c": 32.135}, "sites": [["Bi", "3a", 0, 0, 0], ["Bi", "3a", 0, 0, 0.13], ["Te", "3a", 0, 0, 0.2799], ["Te", "3a", 0, 0, 0.5169], ["Te", "3a", 0, 0, 0.7318]], "relaxed_in": "r²SCAN+rVV10", "starting_structure": "a calculated one from the Alexandria database"}, "ground_state": {"method": "r²SCAN+rVV10", "program": "dft", "energy_above_hull_meV_per_atom": 10, "band_gap_eV": 0.58, "band_gap_with_spin_orbit_eV": 0.23, "magnetic_order": "none"}, "notes_on_the_results": {"notes": ["HSE06 with spin–orbit coupling gave no result. It could not be settled whether the bands cross in HSE06.", "The remaining notes are on the crystal's structure and ground state.", "The crystal lies 10 meV per atom above another structure of this formula, a measured one (COD 9012064) in space group R-3m."]}, "run_times": {"this_property": ["HSE06 single point with band energies (5 atoms, 100 k-points, bands at 3 k-points): 59 s on 16 vCPUs (Intel Xeon).", "HSE06+SOC single point with band energies, 6 runs (5 atoms, 100 k-points): from 5.4 min (bands at 4 k-points) to 7.7 min (bands at 3 k-points) on 16 vCPUs, summing to 41 min.", "r²SCAN single point, 2 runs (5 atoms): 7 s (64 k-points) and 17 s (338 k-points) on 4 vCPUs (Intel Xeon).", "r²SCAN single point with band energies, 2 runs (5 atoms, 144 k-points): 10 s (bands at 8 k-points) and 32 s (bands at 94 k-points) on 4 vCPUs (Intel Xeon).", "r²SCAN+SOC single point with band energies (5 atoms, 100 k-points, with a search for the band edges): 3.0 min on 16 vCPUs (AMD EPYC).", "Together these used 12 vCPU-hours.", "Of these, the runs added for a study of the band edges with spin–orbit coupling used 52 vCPU-minutes."]}}